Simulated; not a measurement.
{"material": "amorphous Zr₅₇Hf₄₃ oxide", "nominal_atomic_percent": {"Hf": 14.33, "O": 66.67, "Zr": 19.0}, "how_its_cells_were_made": "The learned potential PET-MAD-S 1.6 cooled 6 melts of about 100 atoms (starting temperature 4000 to 4500 K) at 95 to 270 K/ps, with its pressure corrected to DFT's, to 45% of their starting temperature, and then to 300 K in a few ps. VASP, in r²SCAN+rVV10 without spin, then relaxed each glass's atoms and volume at 0 K. Springs kept the hot anions from pairing. So fast a quench leaves more disorder than a real glass has, and the composition may really crystallise or unmix.", "cell": "Number 1 of 6. One cell's values scatter about the glass's.", "atoms_in_the_cell": {"Hf": 14, "O": 66, "Zr": 19}, "structure": {"method": "A learned potential's quench, last relaxed in r²SCAN+rVV10 by our DFT code.", "cubic_cell_side_angstrom": 10.591, "positions_angstrom": {"Hf": [[7.58, 6.43, 9.0], [7.17, 6.87, 2.48], [7.01, 9.81, 0.98], [10.57, 2.48, 3.53], [2.58, 10.28, 6.03], [7.53, 3.33, 4.97], [4.28, 8.43, 3.25], [5.25, 2.28, 10.5], [7.18, 0.28, 4.72], [9.92, 7.31, 0.62], [9.61, 9.39, 3.28], [4.33, 1.23, 3.42], [8.79, 4.1, 0.43], [2.16, 6.93, 6.0]], "O": [[7.16, 2.83, 0.13], [4.59, 8.08, 8.17], [5.32, 5.91, 2.28], [1.51, 4.98, 5.82], [7.84, 10.45, 2.76], [3.21, 7.8, 1.57], [8.38, 7.72, 3.92], [9.53, 4.1, 4.52], [3.43, 5.55, 9.14], [0.61, 8.37, 2.2], [5.77, 7.4, 4.4], [10.26, 5.34, 10.49], [3.56, 8.65, 5.26], [9.39, 6.0, 6.45], [0.68, 7.2, 4.6], [5.88, 8.36, 1.88], [4.48, 4.06, 0.58], [6.26, 0.95, 8.73], [7.92, 6.04, 0.73], [0.62, 2.48, 5.63], [8.25, 4.59, 9.02], [4.33, 10.47, 7.21], [9.61, 2.49, 9.8], [5.9, 4.24, 5.84], [3.57, 3.48, 6.95], [6.56, 6.54, 7.28], [2.82, 9.43, 9.77], [8.82, 0.93, 7.73], [8.53, 8.43, 1.56], [0.08, 9.49, 10.55], [3.59, 1.44, 5.35], [1.09, 6.52, 7.89], [7.3, 5.19, 3.81], [3.18, 6.57, 3.91], [5.76, 3.36, 8.48], [1.86, 3.41, 10.55], [1.98, 8.67, 7.09], [9.12, 7.75, 9.28], [5.8, 5.95, 9.68], [5.39, 10.14, 4.08], [2.44, 5.47, 1.14], [8.51, 3.34, 6.8], [1.23, 7.3, 10.39], [10.06, 6.13, 2.4], [6.67, 8.8, 9.67], [6.65, 1.67, 6.17], [6.28, 2.02, 3.74], [8.9, 1.68, 4.63], [3.97, 3.78, 3.74], [8.96, 9.88, 5.11], [0.92, 10.3, 4.93], [1.41, 0.94, 0.18], [0.93, 3.72, 8.26], [2.06, 2.05, 3.31], [3.23, 10.13, 2.68], [10.45, 0.5, 2.51], [6.93, 9.45, 6.73], [3.78, 1.64, 9.12], [9.99, 9.4, 7.54], [8.35, 0.12, 10.33], [1.4, 0.71, 7.49], [4.09, 1.93, 1.59], [1.33, 4.34, 3.23], [9.67, 2.86, 1.77], [5.36, 0.19, 0.42], [4.11, 6.18, 6.21]], "Zr": [[4.93, 5.15, 7.82], [1.48, 5.29, 9.6], [1.55, 6.49, 2.7], [10.0, 0.97, 0.55], [1.81, 2.01, 9.08], [10.32, 4.29, 6.74], [4.74, 9.83, 9.13], [8.15, 9.71, 8.41], [2.73, 3.49, 1.8], [4.35, 6.06, 0.49], [9.46, 6.17, 4.48], [5.43, 8.16, 6.41], [0.81, 8.48, 8.69], [7.8, 2.48, 8.57], [5.11, 5.41, 4.36], [10.18, 0.56, 6.21], [2.48, 3.36, 5.13], [4.91, 1.9, 7.15], [1.99, 9.51, 1.01]]}}, "density": {"method": "The volume that VASP's r²SCAN+rVV10 gave after the learned potential's quench.", "known_error": "It was 4% from the measured density (root mean square) in 45 oxide glasses and dense films.", "g_per_cm3": 7.39}, "thermal_conductivity": {"method": "Calculated by the harmonic theory of Allen and Feldman, in r²SCAN+rVV10 without spin, by our plane-wave PAW DFT code. That relaxed the cell's atoms again at its volume, to 0.003 eV/Å, and found its force constants by perturbation theory, at 500 eV and Γ. They were interpolated to 4×4×4 wavevectors, with the long-ranged forces of the Born charges. A mode's diffusivity sums its couplings to the others by the heat flux, and we gave that sum's delta function a Gaussian's standard deviation of 1.1 meV, which is four spacings of the lower half of the modes. The modes have Bose–Einstein statistics, and the structure is frozen at every temperature. Anharmonicity, the long free paths of sound waves, any electrons' heat and a film's interfaces are left out.", "known_error": "It usually reads low, and it failed its check on films. For about 55 bulk oxide glasses at room temperature, it gave a median 0.8 of the measured value, and 0.65 to 1.1 for eight in ten. About a quarter of those were measured as diffusivities, which we multiplied by our own heat capacities. For 19 oxide and nitride films the median was 0.8 too, but that range was 0.5 to 1.6, and it predicted the changes between one laboratory's films no better than assuming none. In–Zn and In–Ga–Zn oxides read 0.45 to 0.75, and no oxide of Hf or Zr could be checked. Other temperatures are nearly unchecked, and the cold values can be much lower still, as Si₃N₄'s was at 100 K.", "cautions": ["Some of these results are doubtful; see the notes after them."], "at_300_k_w_per_m_k": 0.965, "along_x_y_and_z_at_300_k_w_per_m_k": [0.999, 0.955, 0.94], "by_temperature_w_per_m_k": {"100 K": 0.453, "150 K": 0.647, "200 K": 0.791, "250 K": 0.893, "300 K": 0.965, "400 K": 1.05, "500 K": 1.1, "600 K": 1.13}, "notes_on_the_results": {"cautions": ["In this cell, some interpolated modes away from Γ are imaginary, and are left out."]}}, "dielectric_response": {"method": "Perturbation theory in r²SCAN+rVV10 by our DFT code, on a shifted 2×2×2 mesh, with the ions' part from the harmonic modes at Γ. One soft mode can dominate that part in a cell.", "known_error": "These weren't themselves checked against measurements. In 356 oxide cells both constants were a median 2% above those of a method in VASP, whose static constant erred by about 25% against measured oxides. That one was 1.6 to 1.8 times too high for five of nine films with much La or Zr, and only 0.4 to 0.6 of the four highest measured constants, those of Nb₂O₅, SrTa₂O₆, LaLuO₃ and a bismuth borate.", "electronic_dielectric_constant": 4.75, "static_dielectric_constant": 24.5, "mean_born_charges_e": {"Hf": 5.17, "O": -2.58, "Zr": 5.15}}, "notes_on_the_results": {"remarks": ["1 of the 6 melts showed Bragg peaks at first, and ended amorphous only when cooled again, faster."]}, "run_times": ["r²SCAN+rVV10 relaxation, perturbation theory with a field and Allen–Feldman sums in our DFT code (99 atoms): 681 s on 16 vCPUs (AMD EPYC)."]}